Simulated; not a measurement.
{"formula": "CmPd3", "space_group": "Pm-3m", "property": "magnetic moments under pressure", "method": {"name": "r²SCAN, from cells of slightly less and more volume with the shape and atoms relaxed, at 0 K", "program": "dft", "known_error": "In our tests of r²SCAN on three strongly magnetic metals, the net moment's fall with pressure was within 12% of the measured one in two of them, but three times too small in YFe₂, and in 29 crystals whose d ln m/d ln V was 1 or more, another meta-GGA found no magnetic order in half, and typically differed by a factor of two in the rest."}, "notes": ["The values leave out spin–orbit coupling.", "The remaining notes are on the crystal's structure and ground state.", "Nearly all the compounds of Cm from which the hull is built are copies of like elements' compounds, so a missing competing phase is likelier than usual.", "r²SCAN can choose the wrong magnetic order in a metal."], "values": {"log_moment_slope_with_log_volume": 0.07, "hydrostatic_bulk_modulus_GPa": 134}, "structure": {"cell": {"a": 4.139}, "sites": [["Cm", "1a", 0, 0, 0], ["Pd", "3c", 0, 0.5, 0.5]], "relaxed_in": "r²SCAN", "starting_structure": "a measured one from the Crystallography Open Database"}, "ground_state": {"method": "r²SCAN", "program": "dft", "energy_above_hull_meV_per_atom": 0, "magnetic_order": "antiferromagnetic"}, "notes_on_the_results": {"notes": ["With 2% less and more volume (steps of 0.02 in ln V), and the shape and atoms relaxed, in the same magnetic order, the pressure changes by +2.82 and −2.55 GPa, which is a bulk modulus of 134 GPa.", "The integral of the spin density's size, which is 1.77 μB per atom, changes by −0.15% when squeezed and by +0.15% when stretched, so d ln m/d ln V is 0.07."]}, "run_times": {"this_property": ["r²SCAN relaxation in a fixed cell, 5 runs (8 atoms, 576 k-points, spin-polarised, 1 step): 37 to 45 s each on 16 vCPUs (AMD EPYC), summing to 3.3 min."]}}